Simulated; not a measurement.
{"formula": "HoAl3", "space_group": "Pm-3m", "property": "surface energy and work function", "of": {"face": "(1 1 0)", "terminations": ["2 Al, with HoAl at 1.49 Å beneath it as cut", "HoAl, with 2 Al at 1.49 Å beneath it as cut"]}, "method": {"name": "r²SCAN on a slab", "program": "our DFT code", "known_error": "In our r²SCAN tests, work functions were 0.2 eV too low on average and up to 0.7 (37 faces of 16 crystals), and five elements' mean surface energies within 21% of measurement; compounds' are untested."}, "notes": ["The surface stress is rough: in our test on one face of a metal, it went from 0.8 to 1.9 N/m with the mesh and the thickness.", "The cut breaks 23.8 Al–Al (2.98 Å) and 23.8 Ho–Al (2.98 Å) bonds per nm², for the two new faces together.", "The slab's two sides differ, so its energy and stress are their means, and any pair of numbers is in the order of the terminations.", "The slab is bare and stoichiometric. A learned potential (PET-OMat) chose its cut and starting positions, from which r²SCAN relaxed it, with its middle held. A reconstruction may have been missed, and no other thickness was tried.", "The remaining notes are on the crystal's structure and ground state.", "A real form can lie above another if it is made at high pressure or temperature. DFT can also misrank two forms, as r²SCAN puts rutile above anatase, and hcp Co above bcc.", "Ho is calculated as trivalent, with its 4f electrons held in the core, so their moment and levels are left out. Its PAW file is pslibrary's, regenerated with an added f projector that was set by agreement with VASP."], "values": {"mean_surface_energy_J_per_m2": 1.5, "work_function_eV": [4.07, 3.33], "mean_tensile_surface_stress_averaged_over_directions_N_per_m": 0.9, "outer_atoms_move_out_from_slab_middle_A": [{"Al": -0.17}, {"Ho": 0.09, "Al": -0.02}]}, "structure": {"cell": {"a": 4.219}, "sites": [["Ho", "1a", 0, 0, 0], ["Al", "3c", 0, 0.5, 0.5]], "relaxed_in": "r²SCAN", "starting_structure": "a calculated one from the Materials Project", "slab": {"atoms": 20, "thickness_A": 14.9, "surface_cell": {"a": 4.22, "b": 5.97, "gamma": 90.0}}}, "ground_state": {"method": "r²SCAN", "program": "our DFT code", "energy_above_hull_meV_per_atom": 7, "magnetic_order_without_4f_moments": "none"}, "notes_on_the_results": {"notes": ["Another cut of this face gives 1.49 J/m².", "The remaining notes are on the crystal's structure and ground state.", "The crystal lies 7 meV per atom above another structure of this formula, one from the Materials Project in space group R-3m."]}, "run_times": {"this_property": ["The learned potential PET-OMat, first guess at the structure, which DFT may not use (4 atoms): 8 s on 4 vCPUs (AMD EPYC).", "The learned potential PET-OMat, screening and relaxations of candidate slabs, 3 runs (at most 112 atoms): from 41 s (1 face) to 2.2 min (8 faces) on 16 vCPUs (AMD EPYC), summing to 3.6 min.", "Our DFT code, r²SCAN relaxation in a fixed cell (24 atoms, 49 k-points, cell with vacuum, 5 steps): 9 s on 16 vCPUs (AMD EPYC).", "Our DFT code, r²SCAN single point, 2 runs: 12 s (4 atoms, 2,700 k-points) and 53 s (24 atoms, 100 k-points, cell with vacuum) on 4 vCPUs.", "Our DFT code, r²SCAN relaxation in a fixed cell, 3 runs (cell with vacuum): from 12 s (16 atoms, 81 k-points, 4 steps) to 33 s (40 atoms, 35 k-points, 5 steps) on 16 vCPUs (AMD EPYC), summing to 66 s.", "Our DFT code, r²SCAN single point, 4 runs: from 12 s (4 atoms, 2,704 k-points) to 37 s (8 atoms, 1,540 k-points) on 4 vCPUs (AMD EPYC), summing to 1.9 min.", "Our DFT code, r²SCAN single point, 2 runs (cell with vacuum): 23 s (20 atoms, 130 k-points) and 29 s (40 atoms, 70 k-points) on 16 vCPUs (AMD EPYC).", "Together these used 1.7 vCPU-hours.", "These runs were for 4 cuts of its faces together."]}}